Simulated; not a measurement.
{"formula": "Li4InAsO6", "space_group": "C2", "property": "point defect", "of": {"defect": "N on O's site", "site": ["O", "4c", 0.2166, 0.2977, 0.7289]}, "method": {"name": "r²SCAN supercell at one k-point, searched from several starting structures in PBEsol, corrected for its size, and set against HSE06's band edges", "program": "VASP 6.6.1, with our DFT code for the band edges and the permittivity, and pydefect 0.10.1 for the correction", "known_error": "Twenty-four acceptors' levels were 0.26 eV from measured ones on average, and mostly too deep; formation energies were 0.5 eV off for Schottky and Frenkel pairs, nearly all in halides, and a like calculation of neutral oxygen vacancies was 0.8 eV off."}, "notes": ["Each charge's spin was chosen at a k-point that splits degenerate levels, and in PBEsol unless another came close there, so a higher one may be the true one. Only the nearest neighbours are listed, so longer bonds may be left out. HSE06 often makes so wide a gap too narrow, by a few tenths of an eV or, in the widest, by over 2 eV, so levels may lie further from one edge or both than is given, and one just inside the true gap may be missed. The edges' error also passes into the formation energies of charged states, and of those with a shallow or localised carrier.", "The remaining notes are on the crystal's structure and ground state.", "The gap in r²SCAN is typically 20 to 30% too narrow, by our tests."], "caution": "Some of these results are doubtful; see the notes after them.", "values": {"host_band_gap_eV": 4.89, "stable_charges": [1, 0, -1], "transition_levels": [{"charges": "+1/0", "above_valence_band_eV": 1.18, "below_conduction_band_eV": 3.71}, {"charges": "0/-1", "above_valence_band_eV": 2.37, "below_conduction_band_eV": 2.52}], "formation_energy_with_fermi_level_at_valence_band_top_eV": {"+1": 1.78, "0": 2.96, "-1": 5.33}, "formation_energy_with_fermi_level_in_mid_gap_eV": 2.89, "growth_for_these_energies": {"favours_the_defect": "most", "chemical_potentials_from_elements_at_0_K_eV": {"N": -1.03, "O": -2.96}, "in_equilibrium_with": ["the phases into which the crystal would decompose, in its place", "N₂ gas at 1000 K and 1 bar", "solid Li₃AsO₄ from the Materials Project", "solid LiInO₂ from the Materials Project", "solid InAs from the Materials Project", "solid Li₂O from the Materials Project"]}, "unpaired_electrons": {"+1": 2, "0": 1, "-1": 0}, "capture_of_a_carrier": {"charge_before": 0, "captures": "electron", "zero_phonon_line_eV": 2.52, "relaxation_energy_eV": 1.34, "mean_phonon_energy_meV": 67, "huang_rhys_factor": 19.9, "classical_barrier_to_nonradiative_capture_eV": 0.26, "emission_peak_if_radiative_eV": 1.18, "emission_width_at_300_K_eV": 0.76}}, "structure": {"cell": {"a": 5.172, "b": 9.079, "c": 5.083, "beta": 109.05}, "sites": [["Li", "2a", 0, 0, 0], ["Li", "2a", 0, 0.2927, 0], ["Li", "2a", 0, 0.6666, 0], ["Li", "2b", 0, 0.819, 0.5], ["In", "2b", 0, 0.4836, 0.5], ["As", "2b", 0, 0.152, 0.5], ["O", "4c", 0.218, 0.0094, 0.729], ["O", "4c", 0.2222, 0.1524, 0.2791], ["O", "4c", 0.2166, 0.2977, 0.7289]], "relaxed_in": "r²SCAN", "starting_structure": "a calculated one from the Open Quantum Materials Database"}, "ground_state": {"method": "r²SCAN", "program": "our DFT code", "energy_above_hull_meV_per_atom": 89, "magnetic_order": "none"}, "notes_on_the_results": {"notes": ["Charges from +1 to −1 were calculated, in a supercell of 96 atoms whose images lie 10.2 Å apart. There, at one mean-value k-point, away from Γ, VASP relaxed 13 defect structures with PBEsol, and then, with r²SCAN, the best at each charge that the defect held. A relaxation stops, often at its first step in the second functional, once it is predicted to gain under 4 meV more in the first or 8 meV in the second, and that gain is counted. One that runs out of steps may have up to 50 meV left. The size correction (after Kumagai and Oba) uses a static permittivity of 12.1 to 18.3 by axis. Of three sites it is on the one that is lowest at a charge of −1, by 0.00 and 0.06 eV in PBEsol. Its other charges were started only there, and on another site its levels may differ.", "Aligned by the mean electrostatic potential, HSE06's valence-band top lies 0.82 eV below r²SCAN's, and its conduction-band bottom 0.29 eV above r²SCAN's, whose gap is 3.78 eV with the supercell's settings. Unless it is said below, a deep level stays put while those edges move, so its depth changes by that edge's shift.", "At a charge of −1, it has 1 As at 1.83 Å, 4 Li at 2.01 to 2.24 Å and 1 In at 2.09 Å, where O had 1 As at 1.87 Å, 3 Li at 2.04 to 2.16 Å and 1 In at 2.15 Å. At a charge of 0, with one unpaired electron and 74% of the atoms' spin on one N, it has 1 As at 1.91 Å, 4 Li at 2.08 to 2.40 Å and 1 In at 2.18 Å, where O had 1 As at 1.87 Å, 4 Li at 2.04 to 2.47 Å and 1 In at 2.15 Å. At a charge of +1, with two unpaired electrons and 64% of the atoms' spin on one N, it has 1 As at 1.92 Å, 3 Li at 2.17 to 2.29 Å and 1 In at 2.29 Å, where O had 1 As at 1.87 Å, 3 Li at 2.04 to 2.16 Å and 1 In at 2.15 Å.", "These energies put the crystal 89 meV per atom above its competing phases of other formulas, so it is taken as level with them, which narrows the chemical potentials' range or fixes them.", "At a charge of 0 the defect can capture an electron from the conduction-band bottom, which frees 2.52 eV. The atoms then move, by 1.9 amu^½ Å in mass-weighted distance, and give 1.34 eV to phonons, so the emission peaks at 1.18 eV. Of that relaxation, 0.48 eV is the correction for the cell's size, mostly for the ions' polarisation beyond it. The motion and its forces are only those within the cell. By the forces that set off that motion, the phonons' mean energy is 67 meV, and so the Huang–Rhys factor is 20. That makes the band 0.71 eV wide at half its height in the cold, and 0.76 eV at 300 K. The two states' parabolas cross 0.26 eV up, which is the classical barrier to capture without light. Any error in HSE06's gap passes into these energies. Stiff modes rule the phonons' mean energy, so the Huang–Rhys factor is a lower bound. The electron is taken from its band's edge, though by this method it first traps itself in this crystal, by 0.70 eV, which would lower the zero-phonon line by as much. In our tests in GaN, this method's emission peaks were 0.15 to 0.9 eV too low.", "N₂ and O₂ are taken as no richer than at 1000 K and 1 bar, and all else is at 0 K. No growth is in equilibrium with so unstable a crystal. Its own atoms' chemical potentials are on average 0.09 eV higher than those that are used, and one element's may be many times that, which would shift the formation energies, but not the levels."]}, "run_times": {"this_property": ["Our DFT code, r²SCAN single point (12 atoms, 100 k-points): 17 s on 4 vCPUs (Intel Xeon).", "Our DFT code, HSE06 single point with band energies (12 atoms, 48 k-points, bands at 1 k-point): 2.2 min on 16 vCPUs (Intel Xeon).", "Our DFT code, r²SCAN single point with band energies (12 atoms, 192 k-points, bands at 4 k-points): 28 s on 4 vCPUs (Intel Xeon).", "Our DFT code, r²SCAN DFPT Γ-point phonons, permittivity and Born charges with their ground state (12 atoms, 100 k-points, further k-points of its own for the field's response): 37 s on 16 vCPUs (Intel Xeon).", "pydefect, finite-size charge corrections, 14 runs: 1 to 2 s each on 4 vCPUs (AMD EPYC), summing to 26 s.", "Its runs, timed or not, include those on the perfect crystal, and any on an element, but not those behind its hull of competing phases."]}}